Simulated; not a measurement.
{"formula": "BaZr2Bi2", "space_group": "I4/mmm", "property": "plasma frequency and Fermi velocity", "method": {"name": "r²SCAN+rVV10", "program": "The DFT code and BoltzTraP2 26.3.1", "known_error": "In our tests on 28 metals, its plasma frequencies missed the measured ones by 13% in the median and were mostly too high, most of all in the magnets Fe and FeSn, at 1.7 and 2.6 times the measured."}, "notes": ["BoltzTraP2 interpolated the bands from 481 irreducible k-points. The sums over the Fermi surface are at 300 K, without spin–orbit coupling, averaged over magnetic domains. The plasma frequency is Drude's, unscreened. All electrons are taken to have one mean free path λ, which isn't calculated. Correlations that make electrons heavier are left out.", "These are the figures of the magnetic order that is given, and can change much with that order."], "caution": "The crystal's structure or ground state is in some doubt; see the notes after the results.", "structure": {"cell": {"a": 4.52, "c": 15.284}, "sites": [["Ba", "2a", 0, 0, 0], ["Zr", "4d", 0, 0.5, 0.25], ["Bi", "4e", 0, 0, 0.3811]], "relaxed_in": "r²SCAN+rVV10", "starting_structure": "a calculated one from the Alexandria database"}, "values": {"plasma_frequency_eV": 1.94, "rms_fermi_velocity_1e5_m_per_s": 2.87, "resistivity_times_mean_free_path_1e-16_ohm_m2": 40.6, "lowest_plasma_frequency_eV": 1.52, "highest_plasma_frequency_eV": 2.12, "resistivity_times_mean_free_path_along_best_axis_1e-16_ohm_m2": 34.3, "resistivity_times_mean_free_path_along_worst_axis_1e-16_ohm_m2": 64.1}, "ground_state": {"method": "r²SCAN+rVV10", "program": "dft", "energy_above_hull_meV_per_atom": 105, "magnetic_order": "antiferromagnetic"}, "notes_on_the_results": {"notes": ["The plasma frequency is 2.12 eV in the ab plane and 1.52 along c, with a root mean square of 1.94. On their own k-mesh, these sums have 0.54 states per eV and atom at the Fermi level.", "The resistivity times λ is 34.3 × 10⁻¹⁶ Ω m² in the ab plane and 64.1 along c, with a harmonic mean of 40.6.", "The remaining notes are on the crystal's structure and ground state.", "DFT often gives a metal weak moments that the real one lacks, so this one's may not be real.", "In its magnetic order, a distortion strains the crystal by up to 0.7% and shifts atoms by up to 0.05 Å, which is averaged out in the structure that is given."]}, "run_times": {"this_property": ["r²SCAN+rVV10 single point with band energies, 5 runs (10 atoms, 288 k-points, spin-polarised): from 33 s (bands at 80 k-points) to 64 s (bands at 320 k-points) on 16 vCPUs (AMD EPYC), summing to 4.3 min.", "BoltzTraP2, band interpolation and Boltzmann transport, 3 runs (10 atoms, 12 bands): from 3 s (239 irreducible k-points) to 4 s (481 irreducible k-points) on 4 vCPUs (Intel Xeon), summing to 11 s.", "Together these used 70 vCPU-minutes."]}}